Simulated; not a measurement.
{"formula": "KBr", "space_group": "Fm-3m", "property": "lattice thermal conductivity", "of": {"temperature_K": 300}, "method": {"name": "the phonons' Boltzmann equation with three-phonon, four-phonon and isotope scattering, and wave-like tunnelling between branches, on forces from r²SCAN+rVV10", "program": "The DFT code, phono3py 4.13 and FourPhonon 1.3, with our own scripts for the force constants", "known_error": "In our tests near 300 K, some in PBEsol, crystals that were too anharmonic for this method or had imaginary modes came out at 0.3 to 4 times the measured value."}, "notes": ["Wavevectors q are in the reciprocal axes of the conventional cell.", "The remaining notes are on the crystal's structure and ground state.", "The gap of a halide in r²SCAN+rVV10 is typically 25 to 35% too narrow, by our tests."], "caution": "Some of these results are doubtful; see the notes after them.", "values": {"conductivity_W_per_m_K": null}, "structure": {"cell": {"a": 6.54}, "sites": [["K", "4a", 0, 0, 0], ["Br", "4b", 0.5, 0.5, 0.5]], "relaxed_in": "r²SCAN+rVV10", "starting_structure": "a measured one from the Crystallography Open Database"}, "measured": ["The measured thermal conductivity of the lattice is 3.4 W/(m K), at 300 K (quoted by Toher et al., arXiv:1407.7789, 2014).", "Defects scatter too, so a real sample's value tends to lie below a perfect crystal's."], "ground_state": {"method": "r²SCAN+rVV10", "program": "dft", "energy_above_hull_meV_per_atom": 0, "magnetic_order": "none"}, "notes_on_the_results": {"notes": ["The conductivity isn't settled, since in displacements as large as thermal motion's at 300 K the cubic forces are 30.6% of the harmonic ones, and we trust force constants of the lattice at rest only up to 30%. Its phonons' widths are on average 3.5% of their frequencies. The fitted force constants give no imaginary phonon.", "The solution itself came to 3.58 W/(m K), as a mean over directions. That and the figures below may be far off, and count as no values. In our tests, crystals that were too anharmonic mostly came out at 0.4 to 0.9 times their measured conductivities, but CuI at 4 times. The force constants were fitted to the forces in 72 randomly displaced supercells, with Born charges found by perturbation theory with r²SCAN.", "The heat capacity is 1.16 MJ/(m³ K). In displacements as large as classical thermal motion's, the cubic forces are 31% of the harmonic ones. The strongest bonds set that figure, which says little of a loosely held atom. Over all the modes, most of which carry little heat, the phonons' widths are on average 3.5% of their frequencies, and would be 1.7% without four-phonon scattering. Four-phonon collisions make 25% of the scattering of those that carry the heat.", "Half of the heat is carried by phonons below 48 cm⁻¹, and nine tenths below 77, in a spectrum that reaches 169 and whose widest gap runs from 95 to 106. Half is carried by free paths of over 15 nm, in modes that hold 8.9% of the heat capacity. Half is carried by phonons that are faster than 1.8 km/s, and half by those that live longer than 7.0 ps. These medians follow whichever modes still carry the heat, so more scattering can raise them.", "By frequency, in steps of 10 cm⁻¹ from zero, the shares of the heat are 4, 9, 10, 12, 19, 18, 13, 8 and 4%, with 4% above 90. By branch, counted from the lowest at each wavevector, they are 42, 35, 20, 2, 1 and 1%.", "These are the 8 modes with the largest shares of the heat on this mesh of 9,261 wavevectors, each with its number of equivalent wavevectors, its frequency, speed and lifetime, and their joint share: branch 3 at q = (1/21, 1/21, 1/21), ×8, 12 cm⁻¹, 2.9 km/s, 120 ps, 2.8%; branch 1 at q = (2/21, 2/21, 0), ×12, 9 cm⁻¹, 1.4 km/s, 220 ps, 1.2%; branch 1 at q = (4/21, 2/21, 0), ×24, 14 cm⁻¹, 1.3 km/s, 120 ps, 1.0%; branch 1 at q = (2/21, 0, 0), ×6, 6 cm⁻¹, 1.3 km/s, 300 ps, 1.0%; branch 2 at q = (2/21, 0, 0), ×6, 6 cm⁻¹, 1.3 km/s, 300 ps, 1.0%; branch 1 at q = (5/21, 1/7, 1/21), ×48, 21 cm⁻¹, 2.0 km/s, 24 ps, 0.9%; branch 3 at q = (2/21, 2/21, 2/21), ×8, 25 cm⁻¹, 2.9 km/s, 56 ps, 0.9%; branch 2 at q = (1/7, 1/21, 1/21), ×24, 14 cm⁻¹, 2.4 km/s, 22 ps, 0.7%. The modes nearest Γ also stand for the longer waves that the mesh misses, so their shares, and those of the lowest frequencies, depend on the mesh. The four-phonon rates are sampled at random, so the lifetime and share of a mode that is scattered mostly that way can be far off.", "It would be 46% higher without four-phonon scattering, 1% higher with one isotope of each element, and 2% lower by relaxation times, which treat every collision as resisting the flow. Tunnelling between modes gives 2% of it, or 0.07 W/(m K), which is left out of the shares of the heat above. Our own correction for the longest sound waves, which phono3py's mesh samples poorly, gives 3% of the conductivity. In grains of 100 nm, whose walls scatter every phonon, it is 2.88 W/(m K), or 80% as much. Of the heat in those grains, tunnelling aside, half is carried below 51 cm⁻¹ and nine tenths below 79, and the lowest three branches carry 96%.", "By the fitted force constants, the lowest optical mode at Γ is 125 cm⁻¹, with 67% of its kinetic energy on K and 33% on Br; and the lowest mode of the waves that double the cell, at X, is 40 cm⁻¹, moving the atoms mostly across the wavevector, with 71% of its kinetic energy on Br and 29% on K.", "A separate calculation of its harmonic spectrum, by frozen waves, found no imaginary mode at its own wavevectors.", "The remaining notes are on the crystal's structure and ground state.", "Learned potentials relaxed some other structures of this formula and put them higher, and DFT didn't calculate them, so one may still be lower."]}, "run_times": {"this_property": ["Drawing of randomly displaced supercells: 2 s on 4 vCPUs (Intel Xeon).", "r²SCAN+rVV10 single point, 60 runs: from 5 s (18 atoms, 3 k-points) to 19 s (28 atoms, 6 k-points) on 4 vCPUs (AMD EPYC), summing to 12 min.", "r²SCAN+rVV10 single point, 16 runs: from 7 s (28 atoms, 2×2×2 k-mesh) to 13 s (32 atoms, 6 k-points) on 16 vCPUs (AMD EPYC), summing to 2.7 min.", "r²SCAN DFPT permittivity and Born charges with their ground state (2 atoms, 5×5×5 k-mesh, further k-points of its own for the field's response): 7 s on 4 vCPUs (AMD EPYC).", "phono3py and FourPhonon, phonon Boltzmann transport with three-phonon scattering and randomly sampled four-phonon processes, after a fit of force constants to given forces (2 atoms, 9,261 three-phonon q-points): 79 s on 16 vCPUs (AMD EPYC).", "Together these used 1.9 vCPU-hours."]}}